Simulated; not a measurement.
{"formula": "CaMgSnF6", "space_group": "P312", "property": "Pockels effect", "method": {"name": "r²SCAN perturbation theory for χ⁽²⁾, the Raman tensors, the Born charges and the vibrations at Γ, in a clamped cell at 0 K and at low optical frequency", "program": "The DFT code, with our own scripts for combining those by Veithen, Gonze and Ghosez's formula", "known_error": "In our tests of χ⁽²⁾, from which the electrons' part follows, on 17 crystals with gaps over 1.5 eV in r²SCAN, a main entry was typically 15% from the one measured with infrared light and at worst 3 times it, in NaNO₂, and small entries were far rougher."}, "notes": ["The electrons' response keeps r²SCAN's own gap, which is about 4.5 eV on its k-mesh, though a mesh can miss the band edges. The electrons' part of r doesn't rest on the vibrations, and is given for its own best directions.", "The values leave out spin–orbit coupling.", "The remaining notes are on the crystal's structure and ground state.", "The gap of a halide in r²SCAN is typically 25 to 35% too narrow, by our tests."], "structure": {"cell": {"a": 5.619, "c": 4.939}, "sites": [["Ca", "1a", 0, 0, 0], ["Mg", "1c", "1/3", "2/3", 0], ["Sn", "1f", "2/3", "1/3", 0.5], ["F", "6l", 0.0376, 0.3654, 0.2215]], "relaxed_in": "r²SCAN", "starting_structure": "a calculated one from the Alexandria database"}, "values": {"largest_r_pm_per_V": null, "largest_n3r_pm_per_V": null, "largest_n3r_over_the_permittivity_along_the_field_pm_per_V": null, "largest_electrons_part_pm_per_V": 0.36, "refractive_indices_for_light_polarised": {"across c": 1.582, "along c": 1.575}}, "ground_state": {"method": "r²SCAN", "program": "dft", "energy_above_hull_meV_per_atom": 123, "magnetic_order": "none"}, "notes_on_the_results": {"notes": ["No r is given. A vibration at Γ is imaginary, at 46i cm⁻¹, so in r²SCAN the crystal would distort, unless zero-point motion or heat holds it. The ions' response is given only at a minimum. That vibration's kinetic energy is 83% F. Moving the atoms along the vibration at 46i cm⁻¹ would lower the space group to P3."]}, "run_times": {"this_property": ["r²SCAN DFPT Raman tensors and χ⁽²⁾ with their ground state (9 atoms, 36 k-points, 6×6×6 k-mesh for the field's response in a reduced basis): 7.1 min on 16 vCPUs (AMD EPYC).", "r²SCAN DFPT Γ-point phonons, permittivity and Born charges with their ground state (9 atoms, 80 k-points, 96-point k-mesh for the field's response in a reduced basis): 74 s on 16 vCPUs (AMD EPYC).", "Together these used 2.2 vCPU-hours."]}}